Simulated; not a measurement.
{"formula": "RbAlF4", "space_group": "Pmmn", "property": "effective masses", "method": {"name": "r²SCAN without spin–orbit coupling or phonons, as the bare bands' conductivity masses, averaged over each edge's carriers at 300 K", "program": "The DFT code and BoltzTraP2 26.3.1", "known_error": "We have no test on bands as narrow as its holes', whose masses depend strongly on the functional, and whose real carriers often hop as small polarons, while in our tests the electrons' masses of 12 semiconductors were 8% off HSE06's."}, "notes": ["A carrier's mass is the harmonic mean over directions.", "The distance to the next band is the least at one k-point, among the states within 0.1 eV of the edge.", "Coordinates of k are in the reciprocal axes of the conventional cell.", "The remaining notes are on the crystal's structure and ground state.", "The gap of a halide in r²SCAN is typically 25 to 35% too narrow, by our tests."], "caution": "Some of these results are doubtful; see the notes after them.", "values": {"electron_mass_mₑ": 0.5, "electron_masses_by_direction_mₑ": {"along a": 0.5, "along b": 0.5, "along c": 0.51}, "electron_density_of_states_mass_mₑ": 0.5, "effective_density_of_conduction_states_at_300_K_per_cm3": 8.9e+18, "conduction_bottom_at": "Γ", "distance_to_the_next_conduction_band_eV": 1.62, "hole_mass_mₑ": 7.2, "hole_masses_by_direction_mₑ": {"along b": 4.7, "along c": 9.4, "along a": 10}, "hole_density_of_states_mass_mₑ": 7.8, "effective_density_of_valence_states_at_300_K_per_cm3": 5.5e+20, "valence_top_at": "zone-boundary point k = (0, 0, 0.5)", "distance_to_the_next_valence_band_eV": 0.0}, "structure": {"origin_choice": 2, "cell": {"a": 7.226, "b": 7.237, "c": 6.257}, "sites": [["Rb", "2a", 0.25, 0.25, 0.4868], ["Rb", "2b", 0.25, 0.75, 0.4623], ["Al", "4c", 0, 0, 0], ["F", "4e", 0.25, 0.0404, 0.032], ["F", "4f", 0.5391, 0.25, -0.0232], ["F", "8g", 0.0239, -0.0125, 0.7205]], "relaxed_in": "r²SCAN", "starting_structure": "a measured one from the Crystallography Open Database"}, "ground_state": {"method": "r²SCAN", "program": "dft", "energy_above_hull_meV_per_atom": 0, "magnetic_order": "none"}, "notes_on_the_results": {"notes": ["A check of the slopes at some points suggests that the interpolation makes the holes about 9% too heavy."]}, "run_times": {"this_property": ["r²SCAN single point with band energies, 5 runs (24 atoms, 36 k-points): from 9 s (bands at 39 k-points) to 28 s (bands at 320 k-points) on 16 vCPUs (AMD EPYC), summing to 91 s.", "BoltzTraP2, band interpolation and Boltzmann transport (24 atoms, 11 bands, 487 irreducible k-points): 8 s on 4 vCPUs (AMD EPYC).", "Together these used 25 vCPU-minutes."]}}